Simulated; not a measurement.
{"formula": "La2Mn3Cu9P7", "space_group": "P-6", "property": "surface energy and work function", "of": {"face": "(1 1 -2 0)", "terminations": ["MnCu, with Cu at 0.32 Å beneath it as cut", "P, with CuP at 0.43 Å beneath it as cut"]}, "method": {"name": "r²SCAN on a slab", "program": "dft", "known_error": "In our r²SCAN tests on four faces of Fe and Ni, work functions were 0.25 to 1.0 eV too low, and Fe's mean surface energy matched measurement; other magnets' are untested."}, "notes": ["The slab was started in the crystal's magnetic order, and no other was tried at the face.", "The surface stress is rough: in our test on one face of a metal, it went from 0.8 to 1.9 N/m with the mesh and the thickness.", "The moments are sizes, for each element's outermost atoms, however deep those lie. Each is within a sphere whose radius is about 0.4 of its atom's shortest bond, so a change in that bond at the face changes the value by that alone.", "The slab's two sides differ, so its energy and stress are their means, and any pair of numbers is in the order of the terminations.", "The slab is bare and stoichiometric. A learned potential (PET-OMat) chose its cut and starting positions, from which r²SCAN relaxed it, with its middle held. A reconstruction may have been missed, and no other thickness was tried.", "The remaining notes are on the crystal's structure and ground state.", "r²SCAN can give a metal moments that are too large, or that the real one lacks, and can choose the wrong order."], "caution": "The crystal's structure or ground state is in some doubt; see the notes after the results.", "structure": {"cell": {"a": 9.596, "c": 3.894}, "sites": [["La", "1a", 0, 0, 0], ["La", "1d", "1/3", "2/3", 0.5], ["Mn", "3j", 0.4497, 0.212, 0], ["Cu", "3j", 0.0888, 0.7098, 0], ["Cu", "3k", 0.0345, 0.2811, 0.5], ["Cu", "3k", 0.5078, 0.4532, 0.5], ["P", "1f", "2/3", "1/3", 0.5], ["P", "3j", 0.076, 0.4464, 0], ["P", "3k", 0.2517, 0.2195, 0.5]], "relaxed_in": "r²SCAN", "starting_structure": "a measured one from the Crystallography Open Database", "slab": {"atoms": 63, "thickness_A": 14.4, "surface_cell": {"a": 3.89, "b": 16.63, "gamma": 90.0}}}, "values": {"mean_surface_energy_J_per_m2": 1.2, "work_function_eV": [4.03, 4.21], "mean_tensile_surface_stress_averaged_over_directions_N_per_m": 1.2, "outer_atoms_move_out_from_slab_middle_A": [{"Mn": -0.33, "Cu": -0.41}, {"P": -0.11}], "moment_within_spheres_of_topmost_atoms_μB": [{"Mn": 3.89}, {"Mn": 3.88}], "their_moment_within_spheres_in_the_crystal_μB": [{"Mn": 3.88}, {"Mn": 3.97}]}, "ground_state": {"method": "r²SCAN", "program": "dft", "energy_above_hull_meV_per_atom": 0, "magnetic_order": "ferrimagnetic", "kind_of_order_is_decided_in_this_method": false}, "notes_on_the_results": {"notes": ["The cut breaks 15.4 Cu–P (2.33 to 2.47 Å), 10.8 La–Cu (3.21 to 3.36 Å), 9.3 Mn–Cu (2.70 to 2.86 Å), 6.2 Cu–Cu (2.67 to 2.68 Å), 6.2 Mn–P (2.63 to 2.73 Å), 3.1 La–P (3.02 Å) and 3.1 Mn–Mn (3.09 to 3.12 Å) bonds per nm², for the two new faces together.", "Another cut of this face gives 1.19 J/m², as the mean of its two sides.", "The remaining notes are on the crystal's structure and ground state.", "The magnetic order is undecided, since the lowest states are too close to rank with confidence.", "A non-collinear magnetic order, of which none was calculated, is likely to be lower.", "In its magnetic order, a distortion shifts atoms by up to 0.03 Å, which is averaged out in the structure that is given."]}, "run_times": {"this_property": ["The learned potential PET-OMat, first guess at the structure, which DFT may not use (21 atoms): 7 s on 4 vCPUs (Intel Xeon).", "The learned potential PET-OMat, screening and relaxations of candidate slabs, 4 runs: from 65 s (at most 96 atoms, 1 face) to 3.8 min (at most 96 atoms, 8 faces) on 16 vCPUs (AMD EPYC), summing to 9.2 min.", "r²SCAN relaxation in a fixed cell, 5 runs (spin-polarised, cell with vacuum): from 2.3 min (42 atoms, 40 k-points, 5 steps) to 10 min (105 atoms, 12 k-points, 6 steps) on 16 vCPUs, summing to 32 min.", "r²SCAN single point (105 atoms, 30 k-points, spin-polarised, cell with vacuum): 11 min on 32 vCPUs (AMD EPYC).", "r²SCAN single point, 7 runs (spin-polarised): from 3.1 min (21 atoms, 672 k-points) to 4.9 min (42 atoms, 84 k-points, cell with vacuum) on 16 vCPUs, summing to 28 min.", "Together these used 25 vCPU-hours.", "These runs were for 5 cuts of its faces together."]}}